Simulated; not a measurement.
{"formula": "PbSe3", "space_group": "P2_1/m", "property": "band gap", "method": {"name": "HSE06, without phonons or spin–orbit coupling, but for the values that name the coupling", "program": "dft"}, "notes": ["HSE06's band edges were sought on its k-mesh, at points where the ground state's bands lie at or near their edges, and where its own levels pointed to a narrower gap. So a place that symmetry doesn't fix is usually taken from those bands, and is only rough.", "The change that spin–orbit coupling makes to the gap is from HSE06 made self-consistent with it.", "In our tests on 16 gaps under 4 eV, HSE06 with the coupling was 0.2 eV narrower than measured on average, and it can be 1 eV narrower in an ionic crystal.", "Coordinates of k are in the reciprocal axes of the conventional cell."], "caution": "The crystal's structure or ground state is in some doubt; see the notes after the results.", "values": {"band_gap_eV": 0.48, "gap_type": "indirect", "valence_top_at": "near k = (0.43, 0.24, −0.05)", "conduction_bottom_at": "near k = (0.32, 0, −0.37)", "least_direct_gap_eV": 0.53, "least_direct_gap_at": "near k = (0.39, 0, −0.44)", "band_gap_with_spin_orbit_eV": 0.41, "gap_type_with_spin_orbit": "indirect, but nearly direct", "least_direct_gap_with_spin_orbit_eV": 0.43}, "structure": {"cell": {"a": 6.066, "b": 4.195, "c": 9.632, "beta": 105.53}, "sites": [["Pb", "2e", 0.2191, 0.25, 0.4126], ["Se", "2e", 0.6929, 0.25, 0.3772], ["Se", "2e", 0.7371, 0.25, -0.0548], ["Se", "2e", 1.0277, 0.25, 0.8506]], "relaxed_in": "r²SCAN+rVV10", "starting_structure": "a calculated one from the Alexandria database"}, "ground_state": {"method": "r²SCAN+rVV10", "program": "dft", "energy_above_hull_meV_per_atom": 93, "band_gap_eV": 0.3, "band_gap_with_spin_orbit_eV": 0.25, "magnetic_order": "none"}, "notes_on_the_results": {"notes": ["The coupling changes the ground state's gap, and its direct gaps on average, by so little that the bands are taken not to be inverted by it.", "The remaining notes are on the crystal's structure and ground state.", "The crystal's relaxation moved far from the starting structure."], "on_the_method": {"known_error": "In our tests on 27 semiconductors to which it gave under 1 eV, HSE06 missed the measured gap by 0.2 eV on average."}}, "run_times": {"this_property": ["HSE06 single point with band energies, 3 runs (8 atoms): from 20 s (50 k-points, bands at 9 k-points) to 43 s (30 k-points, bands at 9 k-points) on 16 vCPUs, summing to 88 s.", "HSE06+SOC single point with band energies, 3 runs (8 atoms, 50 k-points): from 95 s (bands at 4 k-points) to 2.6 min (bands at 10 k-points) on 32 vCPUs (AMD EPYC), summing to 6.0 min.", "Together these used 3.6 vCPU-hours."]}}